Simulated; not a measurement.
{"formula": "Sr2Ca", "space_group": "P-3m1", "property": "plasma frequency and Fermi velocity", "method": {"name": "r²SCAN", "program": "The DFT code and BoltzTraP2 26.3.1", "known_error": "In our tests on 28 metals, its plasma frequencies missed the measured ones by 13% in the median and were mostly too high, most of all in the magnets Fe and FeSn, at 1.7 and 2.6 times the measured."}, "notes": ["BoltzTraP2 interpolated the bands from 1103 irreducible k-points. The sums over the Fermi surface are at 300 K, without spin–orbit coupling. The plasma frequency is Drude's, unscreened. All electrons are taken to have one mean free path λ, which isn't calculated. Correlations that make electrons heavier are left out.", "These are the figures of the magnetic order that is given, and can change much with that order."], "values": {"plasma_frequency_eV": 0.79, "rms_fermi_velocity_1e5_m_per_s": 1.95, "resistivity_times_mean_free_path_1e-16_ohm_m2": 173, "lowest_plasma_frequency_eV": 0.69, "highest_plasma_frequency_eV": 0.83, "resistivity_times_mean_free_path_along_best_axis_1e-16_ohm_m2": 155, "resistivity_times_mean_free_path_along_worst_axis_1e-16_ohm_m2": 226, "spin_polarisation_of_current_percent": 52}, "structure": {"cell": {"a": 4.205, "c": 10.256}, "sites": [["Sr", "2d", "1/3", "2/3", 0.3254], ["Ca", "1a", 0, 0, 0]], "relaxed_in": "r²SCAN", "starting_structure": "a calculated one from the Alexandria database"}, "ground_state": {"method": "r²SCAN", "program": "dft", "energy_above_hull_meV_per_atom": null, "magnetic_order": "ferrimagnetic", "kind_of_order_is_decided_in_this_method": false}, "notes_on_the_results": {"notes": ["The plasma frequency is 0.83 eV in the ab plane and 0.69 along c, with a root mean square of 0.79.", "The resistivity times λ is 155 × 10⁻¹⁶ Ω m² in the ab plane and 226 along c, with a harmonic mean of 173.", "The mean plasma frequency is 0.38 eV for the spin of the positive moments and 0.69 eV for the spin of the negative moments, which add in squares. In these sums the two spins have 0.14 and 0.19 states per eV and atom, with root-mean-square velocities of 1.46 and 2.24 × 10⁵ m/s. With one relaxation time, the current's spin polarisation is 52%, in favour of the spin of the negative moments.", "The remaining notes are on the crystal's structure and ground state.", "Each spin is spread over several atoms or lies between them. The spin density's absolute value adds up to 1.63 μB per formula unit, and the moments within atomic spheres, without their signs, to 0.03. The state that counts as parallel spins has a net moment of 0.37 μB per formula unit, though part of that state's own spin density is opposed, so that its absolute value adds up to 1.22. DFT often gives a metal weak moments that the real one lacks, so this one's may not be real."]}, "run_times": {"this_property": ["r²SCAN single point with band energies, 7 runs (3 atoms, 1,701 k-points, spin-polarised): from 6.5 min (bands at 320 k-points) to 11 min (bands at 1,103 k-points) on 4 vCPUs (Intel Xeon), summing to 60 min.", "BoltzTraP2, band interpolation and Boltzmann transport, 4 runs (3 atoms): from 5 s (9 bands, 68 irreducible k-points) to 19 s (11 bands, 1,103 irreducible k-points) on 4 vCPUs (AMD EPYC), summing to 35 s.", "Together these used 4.0 vCPU-hours."]}}